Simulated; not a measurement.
{"formula": "BaSr2TeO6", "space_group": "P2_1/c", "property": "spin–orbit splittings at the band edges", "method": {"name": "r²SCAN with spin–orbit coupling", "program": "dft", "known_error": "In our tests on 11 semiconductors with no atom heavier than tellurium, r²SCAN's split-off energies were typically 5% under the measured ones (in Carrier and Wei, arXiv:cond-mat/0403409), while its gaps are usually too narrow, and its spin splittings have had only one test against measurement (Sakano et al., arXiv:1205.3005)."}, "notes": ["The bands, and so the gap, were made self-consistent with spin–orbit coupling, with no atom moved.", "The crystal has an inversion, which with time reversal keeps every level twofold, so no band's spins are split.", "Coordinates of k are in the reciprocal axes of the conventional cell.", "The remaining notes are on the crystal's structure and ground state.", "The gap in r²SCAN is typically 20 to 30% too narrow, by our tests."], "structure": {"cell": {"a": 5.91, "b": 6.292, "c": 10.334, "beta": 124.14}, "sites": [["Ba", "2a", 0, 0, 0], ["Sr", "4e", 0.2232, 0.0438, 0.7365], ["Te", "2d", 0.5, 0, 0.5], ["O", "4e", 0.1942, 0.1632, 0.4657], ["O", "4e", 0.2591, 0.7477, 0.9115], ["O", "4e", 0.4085, 0.0814, 0.2945]], "relaxed_in": "r²SCAN", "starting_structure": "a calculated one from the Alexandria database"}, "values": {"r²SCAN_gap_without_the_coupling_eV": 3.9, "r²SCAN_gap_with_the_coupling_eV": 3.91, "valence_top_at": "zone-boundary point k = (0.5, 0, 0)", "conduction_bottom_at": "Γ", "valence_spin_splitting_meV": 0, "valence_spin_splitting_coefficient_α_eV_Å": 0, "conduction_spin_splitting_meV": 0, "conduction_spin_splitting_coefficient_α_eV_Å": 0}, "measured": ["Measured on BaSr2TeO6 (phase not stated): optical gap 5.16 eV (powder, doped with Dy3+, x = 0.02, diffuse reflectance Tauc plot).", "Measured on BaSr2TeO6 (phase not stated): optical gap 5.11 eV (powder, doped with Dy3+, x = 0.04, diffuse reflectance Tauc plot)."], "ground_state": {"method": "r²SCAN", "program": "dft", "energy_above_hull_meV_per_atom": 78, "magnetic_order": "none"}, "notes_on_the_results": {"notes": ["Without the coupling, neither edge is a threefold level that lies clear of the other bands, so no split-off energy is given."]}, "run_times": {"this_property": ["r²SCAN+SOC single point with band energies (20 atoms, 36 k-points, with a search for the band edges over many further k-points): 24 s on 16 vCPUs (AMD EPYC)."]}}